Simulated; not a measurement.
{"formula": "YAg4Al8", "space_group": "I4/mmm", "property": "electric field gradients and quadrupole couplings", "method": {"name": "r²SCAN", "program": "dft", "known_error": "In our tests on 74 crystals, 83 quadrupole couplings of various elements lay typically 10% from the measured ones, and within 25% four times in five, though small ones can be far off."}, "notes": ["The gradients are for atoms at rest. Vzz is the tensor's principal value of largest size. A coupling is the size of eQVzz/h, for the isotope's tabulated quadrupole moment Q (Stone, IAEA, INDC(NDS)-0833, 2021). A site's number counts its element's sites in the structure's order."], "caution": "Some of these results are doubtful; see the notes after them.", "structure": {"cell": {"a": 9.089, "c": 5.459}, "sites": [["Y", "2a", 0, 0, 0], ["Ag", "8f", 0.25, 0.25, 0.25], ["Al", "8i", 0.3538, 0, 0], ["Al", "8j", 0.2836, 0.5, 0]], "relaxed_in": "r²SCAN", "starting_structure": "a guess, made by putting other elements into another crystal's structure, and relaxing or resizing it with learned potentials"}, "values": {"sites": {"Y": {"Vzz_1e21_V_per_m2": null}, "Ag": {"Vzz_1e21_V_per_m2": 1.78, "asymmetry": 0.81}, "Al1": {"Vzz_1e21_V_per_m2": 2.04, "asymmetry": 0.72, "Vzz_axis": "along c", "isotope": "27Al", "quadrupole_coupling_size_MHz": 7.24, "highest_NQR_line_MHz": 2.01}, "Al2": {"Vzz_1e21_V_per_m2": 1.19, "asymmetry": 0.34, "Vzz_axis": "at right angles to c", "isotope": "27Al", "quadrupole_coupling_size_MHz": 4.21, "highest_NQR_line_MHz": 1.23}}}, "ground_state": {"method": "r²SCAN", "program": "dft", "energy_above_hull_meV_per_atom": 25, "magnetic_order": "none"}, "notes_on_the_results": {"notes": ["In 10²¹ V/m², Vzz comes out as −0.1 (asymmetry 0.00) at Y. That isn't given as a value, since it changes much with the k-points.", "By Löwdin's projections, Al1's p orbital along the axis of Vzz holds 0.67 electrons, and the two across it 0.83 each on average; Al2's p orbital along the axis of Vzz holds 0.70 electrons, and the two across it 0.86 each on average. These counts move charge from anions to cations, so they compare only between sites with like neighbours, and to about 0.03 electron. In our tests an imbalance of under 0.2 electron followed the gradient poorly.", "At Ag, a coarser mesh of k-points may change the gradient by up to a quarter, or by 0.04 × 10²¹ V/m² where it is small.", "Where the asymmetry is near 1, Vzz's sign and axis say little."]}, "run_times": {"this_property": ["r²SCAN single point with electric field gradients (13 atoms, 864 k-points): 8 s on 16 vCPUs (AMD EPYC).", "r²SCAN single point with electric field gradients (13 atoms, 384 k-points): 13 s on 4 vCPUs (AMD EPYC).", "r²SCAN single point (13 atoms, 384 k-points): 21 s on 4 vCPUs (AMD EPYC).", "Together these used 4.4 vCPU-minutes."]}}